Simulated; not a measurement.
{"formula": "C16H16N2O", "space_group": "P-1", "property": "Bader charges", "method": {"name": "r²SCAN+rVV10, with Bader's analysis of the density", "program": "our DFT code", "known_error": "In our tests on over 100 crystals, our DFT code's and VASP's mean charges of an element differed by 0.01 e in the median, and by about 0.3 e at most, in perchlorates, where our DFT code's match a calculation with all the electrons."}, "notes": ["Sites are numbered by element in the order of the structure's list, and are given only where an element's atoms differ by 0.05 e or more.", "A Bader charge is not an oxidation state: in a salt it's usually smaller, and in an alloy it also counts how the atoms share the space.", "Our own script averages the atoms' charges, and gives any maximum of the density on a bond between two like atoms of a non-metal or metalloid to those atoms.", "The remaining notes are on the crystal's structure and ground state.", "In a crystal of molecules, the gap in r²SCAN+rVV10 was typically 35 to 45% narrower than by G₀W₀ in our tests."], "values": {"mean_charges_e": {"C": 0.1, "H": 0.06, "O": -0.63, "N": -0.93}, "charges_of_unlike_sites_e": {"C1": -0.04, "C2": 0.68, "C3": 0.44, "C4": -0.04, "C5": -0.05, "C6": -0.05, "C7": 0.35, "C8": -0.04, "C9": 0.0, "C10": -0.05, "C11": -0.02, "C12": -0.04, "C13": 0.54, "C14": -0.05, "C15": -0.05, "C16": -0.02, "H1": 0.13, "H2": 0.05, "H3": 0.05, "H4": 0.04, "H5": 0.05, "H6": 0.02, "H7": 0.05, "H8": 0.07, "H9": 0.07, "H10": 0.05, "H11": 0.06, "H12": 0.06, "H13": 0.07, "H14": 0.03, "H15": 0.06, "H16": 0.07, "N1": -1.27, "N2": -0.59}, "mean_basin_volumes_Å3": {"C": 10.1, "H": 6.4, "O": 16.0, "N": 10.0}}, "structure": {"cell": {"a": 8.26, "b": 8.521, "c": 9.87, "alpha": 88.21, "beta": 72.92, "gamma": 65.44}, "sites": [["C", "2i", 0.0158, 0.2393, 0.4758], ["C", "2i", 0.0785, 0.1118, 0.8237], ["C", "2i", 0.0823, 0.1385, 0.5792], ["C", "2i", 0.1267, 0.201, 0.334], ["C", "2i", 0.1446, 0.3782, 0.7825], ["C", "2i", 0.1626, 0.2306, 0.8532], ["C", "2i", 0.2137, 0.7092, 0.2284], ["C", "2i", 0.2229, 0.4846, 0.8115], ["C", "2i", 0.2613, 0.9961, 0.5373], ["C", "2i", 0.258, 0.1924, 0.9543], ["C", "2i", 0.3033, 0.0629, 0.2927], ["C", "2i", 0.321, 0.4439, 0.9098], ["C", "2i", 0.3224, 0.8822, 0.6411], ["C", "2i", 0.3388, 0.2973, 0.9814], ["C", "2i", 0.369, 0.9606, 0.3938], ["C", "2i", 0.4844, 0.709, 0.5976], ["H", "2i", 0.0176, 0.899, 0.0771], ["H", "2i", 0.0697, 0.4103, 0.7046], ["H", "2i", 0.076, 0.2803, 0.2544], ["H", "2i", 0.1211, 0.6517, 0.4932], ["H", "2i", 0.2073, 0.6007, 0.758], ["H", "2i", 0.229, 0.5749, 0.2223], ["H", "2i", 0.2896, 0.7226, 0.2975], ["H", "2i", 0.2761, 0.7366, 0.1222], ["H", "2i", 0.2702, 0.0778, 0.0093], ["H", "2i", 0.3906, 0.0338, 0.1827], ["H", "2i", 0.381, 0.5288, 0.9302], ["H", "2i", 0.3857, 0.276, 0.4483], ["H", "2i", 0.4163, 0.2644, 0.058], ["H", "2i", 0.4695, 0.6374, 0.5156], ["H", "2i", 0.5056, 0.8517, 0.3609], ["H", "2i", 0.4951, 0.6359, 0.6894], ["O", "2i", 0.2686, 0.8408, 0.8802], ["N", "2i", 0.0207, 0.8354, 0.2796], ["N", "2i", 0.2309, 0.9318, 0.7774]], "relaxed_in": "r²SCAN+rVV10", "starting_structure": "a measured one from the Crystallography Open Database"}, "ground_state": {"method": "r²SCAN+rVV10", "program": "our DFT code", "energy_above_hull_meV_per_atom": 214, "magnetic_order": "none"}, "notes_on_the_results": {"notes": ["The remaining notes are on the crystal's structure and ground state.", "Its volume ends 6% smaller than in the measured structure from which it began. The calculation leaves out thermal and zero-point expansion."]}, "run_times": {"this_property": ["Our DFT code, r²SCAN+rVV10 single point with Bader charges (70 atoms, 80 k-points): 41 s on 16 vCPUs (AMD EPYC)."]}}